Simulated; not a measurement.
{"property": "capture of carriers at a defect's level", "host": "monoclinic ZrO₂", "formula": "ZrO2", "space_group": "P2_1/c", "defect": "Au on a site of Zr", "symbol": "Au_Zr", "level": "(-1/-2)", "series": ["Capture at the levels of Au_Zr in monoclinic ZrO₂", "Capture at the (-1/-2) level of Au_Zr in monoclinic ZrO₂, alone and with a neighbouring defect", "Capture at the (-1/-2) level of defects on a site of Zr in monoclinic ZrO₂", "Capture at the (-1/-2) level of Au on a cation's site, in several hosts"], "method": "Every value is calculated by DFT, and not measured, in our plane-wave PAW DFT code. Each is under its method's name: the screened hybrid HSE06; DD-r²SCAN, which is r²SCAN with a share of 1/ε∞ = 0.206 of unscreened exact exchange; the middle-range hybrid HISS; or plain r²SCAN, whose gap is too narrow. The cell has 144 sites, on r²SCAN's lattice, with one mean-value k-point and smooth cutoffs centred on 510 eV (HSE06 and HISS) and 540 eV (DD-r²SCAN and r²SCAN). Each charge's start came from a search of many sites, shapes and spins in r²SCAN and HSE06. HSE06 relaxed those starts. To find two states that a downhill path joins, one charge's structure is then given the other charge and relaxed. Each method relaxed both states at those spins, and followed each along the line through the minima, with closed shells kept unpolarised. Lower electronic states were searched for at both minima's structures, and not at the other points. The points take a looser SCF tolerance than the default, which moved a test's energy by under 0.2 meV. Where the carrier leaves its orbital on the defect, the difference of the two curves is extended as a straight line. Levels have Kumagai and Oba's correction (Phys. Rev. B 89, 195205), and count from that method's own band edges. The ions beyond the cell are added, as a second vibration that a point charge displaces, to the relaxation energies, Huang–Rhys factors, light, barriers and cross-sections. Cross-sections follow Alkauskas, Yan and Van de Walle (Phys. Rev. B 90, 075202), on each method's anharmonic curves. All take HSE06's electron–phonon coupling with the bands within 26 meV of the edge, uncorrected for the cell's charge, and a point charge's Sommerfeld factor at HSE06's harmonic mean mass. That analysis is by our own code. There is no spin–orbit coupling, dispersion term, vibrational entropy or narrowing of the gap by vibrations.", "lab_check": {"result": "This kind missed most of the marks that were set before it was compared with measurements. Only its levels passed. The figures are HSE06's, mostly for Si, Ge and GaN, and no gate oxide or silicon nitride was checked.", "levels": "Passed in HSE06 and DD-r²SCAN, and missed in the other two. 55 of 57 were found, and missed by 0.13 eV on average (10% of the gap), and by up to 0.67. DD-r²SCAN's missed by 0.13, HISS's by 0.18 and r²SCAN's by 0.28. Differences within a host missed by 0.14 eV, which is 90% of their mean size, though those over 0.2 eV had the right sign in 93% of pairs. The only three in oxides (Ga₂O₃ and ZnO) were all about 0.4 eV too shallow (34 to 71% of their depth). HSE06's gaps of GaN and AlN are 8% too narrow, and the other hybrids' 5 to 16% too wide. Oxides' gaps may be further off.", "relaxation_energies": "Missed. 20 were too large by 0.17 eV on average (53% of the measured mean), as an offset and not a factor, and the other hybrids' were larger still. In GaN about 0.07 eV of that comes from how the measured ones are defined. Changes within a host were good to 28%, and those over 0.1 eV had the right sign in 96% of pairs. Ten phonon energies were 37% too low, largely as they leave out the ions beyond the cell.", "light": "Missed. All 16 energies were too low, by 0.45 eV on average (17%; DD-r²SCAN's missed by 12% and HISS's by 11%) and by up to 1.3 in ZnO, though changes over 0.2 eV within a host all had the right sign. Ten widths in GaN were within 11% on average, but their order was unreliable.", "cross_sections": "Missed badly. 30 of 44 got a value. The 16 that release under three times their relaxation energy were off by a median factor of 10, and by up to 10⁵. The other 14 were off by a median factor of about 6,000, and by up to 10¹⁰ or more, nearly all too low, as were all 7 at attractive centres.", "barriers": "Missed. The cross-sections' own had a value for only 11, which missed by 0.02 eV on average, or as much as their size. Of the 16 classical barriers on the curves, 8 were under 0.1 eV, and the rest were 0.12 to 2.3 eV. So a high barrier or a small cross-section here doesn't show that the real capture is slow."}, "known_error": "A random sample, of 69 levels of 25 defects, was repeated in HSE06 in a cell about twice as large, at one k-point. In gaps over 2 eV the levels moved by 0.3% of the gap on average, the relaxation energies by 1.5% of their mean and the barriers by 5% of theirs. In narrower gaps those were 1.3%, 7% and 27%, the last mostly in a few cases. Cross-sections typically moved under twofold, but at worst by over 10⁵ (in Ge). By the later, fuller set of those repeats, about one in nine distances between the minima, and one in seven Huang–Rhys factors, moved by 10% or more. Searching 26 crossings in all coordinates changed their barriers by about 20% of their mean, and lowered 5 by over 0.1 eV. In a small cell, VASP's HSE06 repeated 172 sums of the two relaxation energies to 0.3% of their mean in the wider gaps, and to 0.5% in the narrower. In one more it ended in another electronic state, and was 55% higher. A barrier that rests on an extended curve is rough. Searching 47 defects again, with three times the random moves, found a state that was over 0.1 eV lower at 5 of their 154 stable charges (3%), all in oxides.", "definitions": "Q is the mass-weighted distance along the straight line from the higher charge's minimum (x = 0) to the lower's (x = 1). A charge's relaxation energy is its energy at the other's structure above its own minimum. Its phonon energy is from the cell's curvature along Q about that minimum, and its Huang–Rhys factor counts the phonons in its relaxation. A barrier on the curves is the least classical energy at which the two states meet, with the carrier at its band's edge. Tunnelling or a crossing off the line can make a real activation energy far lower, and a repulsive centre's field adds to it. Marcus's is (released − λ)²/4λ, for the mean relaxation energy λ, where the two are within twofold. A capture is inverted if it releases more than the final charge's relaxation energy. Light's energies are vertical ones, between the level and that band's edge. They're given where they lie in the gap and both charges keep the carrier on the defect, and don't show that it glows. A width is at half height, for a Gaussian. It takes one vibration along the line for all those in the cell, and so is narrower than they would give wherever soft and stiff ones both take part. A cross-section is for direct capture by many phonons alone, into one final structure, and is the coefficient over √(3kT/m), with the density-of-states mass. It leaves out capture through excited or hydrogen-like states, other vibrations, Auger capture and light, so a real one can be far larger. The carrier is taken to be in its band, though many oxides trap holes by themselves. A host's atom between the sites, with an empty site beside it, has sometimes just swung aside by about 1 Å, with its bonds whole. A small v is a vacancy.", "notes_with_values_in_HSE06_unless_they_name_another_method": ["In this host HSE06 traps a hole with no defect, about 0.18 eV from its band's edge. So a defect binds one only by as much as its level is deeper than that."], "band_gap_eV": {"HSE06": 5.29, "DD-r²SCAN": 6.01, "HISS": 6.14, "r²SCAN": 4.15}, "level_above_valence_band_eV": {"HSE06": 3.31, "DD-r²SCAN": 3.61, "HISS": 3.86, "r²SCAN": 2.64}, "distance_between_the_minima_u½Å": {"HSE06": 2.26, "DD-r²SCAN": 2.31, "HISS": 2.46, "r²SCAN": 2.07}, "longest_move_of_an_atom_Å": {"HSE06": 0.17, "DD-r²SCAN": 0.17, "HISS": 0.17, "r²SCAN": 0.16}, "part_of_each_relaxation_energy_from_ions_beyond_the_cell_eV": 0.27, "states": [{"charge": -1, "net_spin_μB": 0, "structure_in_HSE06": "One Au lies 0.79 Å from a 7-fold site of Zr, with 4 O at 1.94 to 2.01 Å.", "relaxation_energy_eV": {"HSE06": 1.32, "DD-r²SCAN": 1.36, "HISS": 1.5, "r²SCAN": 1.15}, "phonon_energy_meV": {"HSE06": 45, "DD-r²SCAN": 45, "HISS": 45, "r²SCAN": 45}, "Huang_Rhys_factor": {"HSE06": 26.0, "DD-r²SCAN": 27.0, "HISS": 30.0, "r²SCAN": 23.0}}, {"charge": -2, "net_spin_μB": 1, "structure_in_HSE06": "One Au lies 0.69 Å from a 7-fold site of Zr, with 4 O at 2.06 to 2.22 Å.", "relaxation_energy_eV": {"HSE06": 1.34, "DD-r²SCAN": 1.38, "HISS": 1.51, "r²SCAN": 1.16}, "phonon_energy_meV": {"HSE06": 40, "DD-r²SCAN": 40, "HISS": 40, "r²SCAN": 40}, "Huang_Rhys_factor": {"HSE06": 30.0, "DD-r²SCAN": 31.0, "HISS": 35.0, "r²SCAN": 25.0}}], "electron_capture": {"reaction": "Au_Zr(-1) + e⁻ → Au_Zr(-2)", "centre": "repulsive", "energy_released_eV": {"HSE06": 1.98, "DD-r²SCAN": 2.4, "HISS": 2.28, "r²SCAN": 1.51}, "barrier_rests_on_an_extended_curve_in": "r²SCAN", "barrier_on_the_curves_eV": {"HSE06": 0.09, "r²SCAN": 0.03}, "Marcus's_barrier_eV": {"HSE06": 0.08, "DD-r²SCAN": 0.19, "HISS": 0.1, "r²SCAN": 0.03}, "emitted_light_eV": {"HSE06": 0.64, "DD-r²SCAN": 1.02, "HISS": 0.76, "r²SCAN": 0.35}, "its_width_at_0_K_eV": {"DD-r²SCAN": 0.62}, "absorbed_light_that_frees_the_carrier_eV": {"HSE06": 3.3, "DD-r²SCAN": 3.76, "HISS": 3.77, "r²SCAN": 2.66}, "doubts_on_the_cross_section": "With the coupling at Au_Zr(-1) instead, HSE06 gives 2.2e-20 cm².", "direct_multiphonon_cross_section_at_300_K_cm²": {"HSE06": 7.2e-19, "DD-r²SCAN": 4.3e-20, "HISS": 4.7e-19, "r²SCAN": 2.4e-18}, "its_range_among_the_hybrids_in_decades": 1.2, "in_HSE06": {"coupling_eV_per_u½Å": 0.005, "coupling_taken_at": "Au_Zr(-2)", "Sommerfeld_factor_at_300_K": 0.012, "coefficient_at_300_K_cm³_per_s": 4.8e-12, "cross_section_cm²": {"150 K": 1.4e-19, "450 K": 1.8e-18}, "its_activation_energy_near_300_K_eV": 0.06}}, "hole_capture": {"reaction": "Au_Zr(-2) + h⁺ → Au_Zr(-1)", "centre": "attractive", "energy_released_eV": {"HSE06": 3.31, "DD-r²SCAN": 3.61, "HISS": 3.86, "r²SCAN": 2.64}, "Marcus's_barrier_eV": {"HSE06": 0.74, "DD-r²SCAN": 0.91, "HISS": 0.92, "r²SCAN": 0.48}, "emitted_light_eV": {"HSE06": 1.99, "DD-r²SCAN": 2.25, "HISS": 2.36, "r²SCAN": 1.49}, "its_width_at_0_K_eV": {"HSE06": 0.59, "DD-r²SCAN": 0.59, "HISS": 0.61, "r²SCAN": 0.55}, "absorbed_light_that_frees_the_carrier_eV": {"HSE06": 4.65, "DD-r²SCAN": 4.99, "HISS": 5.37, "r²SCAN": 3.8}, "doubts_on_the_cross_section": "An attractive centre often captures much faster through its hydrogen-like states.", "direct_multiphonon_cross_section_at_300_K_cm²": {"HSE06": 3.8e-23, "DD-r²SCAN": "under 1e-24", "HISS": "under 1e-24", "r²SCAN": 2e-20}, "in_HSE06": {"coupling_eV_per_u½Å": 0.0026, "coupling_taken_at": "Au_Zr(-1)", "Sommerfeld_factor_at_300_K": 26.0, "coefficient_at_300_K_cm³_per_s": 2.5e-16, "cross_section_cm²": {"150 K": 5.9e-24, "450 K": 4.2e-22}, "its_activation_energy_near_300_K_eV": 0.13}}, "agreement_between_methods": {"the_level_lies": {"in the gap's upper half": "HSE06, DD-r²SCAN, HISS and r²SCAN"}, "the_lower_barrier_on_the_curves_is": {"the electron's": "HSE06, DD-r²SCAN, HISS and r²SCAN"}, "the_electron's_capture_is": {"inverted": "HSE06, DD-r²SCAN, HISS and r²SCAN"}, "the_hole's_capture_is": {"inverted": "HSE06, DD-r²SCAN, HISS and r²SCAN"}, "range_of_λ_among_the_hybrids_as_percent_of_its_mean": 12}, "atoms_in_HSE06": {"orbital_that_takes_the_carrier": "By Löwdin's projections at x = 0.5 and one k-point, which can make like atoms differ, it has 41% on Au1 (mostly d), 12% on O2 (mostly p), 12% on O4 (mostly p), 11% on O1 (mostly p) and 9% on O3 (mostly p), and 1% on the half of the atoms that is furthest from the defect.", "bonds_and_near_distances_that_change_most_Å_from_-1_to_-2": ["O4–Au1 2.007 → 2.223", "O4–Zr2 2.347 → 2.220", "O1–Au1 1.944 → 2.057", "O2–Au1 1.972 → 2.084", "O3–Au1 1.981 → 2.093", "Zr1–O3 2.340 → 2.245"], "columns": "atom | place at x = 0, in Å from the defect's middle | move to x = 1, in Å | moments at x = 0 and 1, in μB | Bader charges likewise", "nearest_atoms": ["Au1 | 0.00 0.00 0.00 | 0.02 0.03 -0.10 | 0.00 0.54 | 1.29 0.97", "O2 | -1.46 0.95 -0.91 | -0.08 0.10 -0.10 | 0.00 0.10 | -1.17 -1.22", "O3 | 1.01 1.56 0.69 | 0.08 0.04 0.10 | 0.00 0.07 | -1.23 -1.28", "O4 | 1.41 -1.07 0.96 | 0.12 -0.10 0.06 | 0.00 0.12 | -1.22 -1.29", "Zr1 | 2.17 0.42 2.37 | -0.01 -0.03 -0.02 | 0.00 0.00 | 2.72 2.72", "Zr2 | 2.53 -2.64 -0.37 | -0.02 0.02 0.03 | 0.00 0.01 | 2.73 2.73"]}, "curves_in_HSE06": {"columns": "x | Q in u½Å | the cell's energy in eV above its own minimum, of Au_Zr(-1) | of Au_Zr(-2). Brackets mark a point that the curve leaves out, as one charge's electrons are changing their state there or before it, and a dash one that wasn't obtained.", "points": ["-1.28 | -2.90 | 2.630 | –", "-0.98 | -2.20 | 1.425 | –", "-0.67 | -1.50 | 0.623 | (2.797)", "-0.35 | -0.78 | 0.159 | 1.963", "0.00 | 0.00 | 0.000 | 1.070", "0.25 | 0.56 | 0.075 | 0.592", "0.50 | 1.13 | 0.286 | 0.258", "0.75 | 1.69 | 0.617 | 0.063", "1.00 | 2.26 | 1.053 | 0.000", "1.37 | 3.09 | 1.866 | 0.131", "1.80 | 4.06 | 2.998 | 0.584", "2.26 | 5.09 | 4.348 | 1.382", "2.76 | 6.22 | (5.869) | 2.576"]}, "host_crystal": {"primitive_cell_Å": ["5.1534 0.0000 -0.0098", "0.0000 5.2249 0.0000", "-0.8617 0.0000 5.2606"], "supercell_matrix": [[-1, -2, -1], [1, -2, 1], [-2, 1, 1]], "nearest_image_Å": 12.5, "means_over_directions_in_r²SCAN": {"optical_permittivity": 4.86, "static_permittivity": 20.1, "mean_longitudinal_optical_phonon_meV": 87}, "masses_of_one_band_and_valley_in_HSE06": {"electron": {"density_of_states": 3.1, "harmonic_mean": 1.4}, "hole": {"density_of_states": 3.3, "harmonic_mean": 2.6}}}, "run_times": ["HSE06 relaxation and search for lower electronic states in our DFT code, 3 runs (144 atoms): 23 to 25 s each on one H100.", "HSE06 in our DFT code: both charges' relaxations, the points of both curves, and the searches for lower electronic states (144 atoms): 165 s on one H100.", "HSE06 relaxation of the perfect supercell, and band edges in the primitive cell, in our DFT code (144 atoms): 16 s on one H200.", "HSE06 electron–phonon couplings with the band edges in our DFT code (144 atoms): 127 s on one H100.", "DD-r²SCAN in our DFT code: both charges' relaxations, the points of both curves, and the searches for lower electronic states (144 atoms): 207 s on one H100.", "DD-r²SCAN relaxation of the perfect supercell, and band edges in the primitive cell, in our DFT code (144 atoms): 24 s on one H200.", "HISS in our DFT code: both charges' relaxations, the points of both curves, and the searches for lower electronic states (144 atoms): 216 s on one H100.", "HISS relaxation of the perfect supercell, and band edges in the primitive cell, in our DFT code (144 atoms): 33 s on one H200.", "r²SCAN in our DFT code: both charges' relaxations, the points of both curves, and the searches for lower electronic states (144 atoms): 769 s on 32 vCPUs (AMD EPYC 9755).", "r²SCAN relaxation of the perfect supercell, and band edges in the primitive cell, in our DFT code (144 atoms): 12 s on 32 vCPUs (AMD EPYC)."]}